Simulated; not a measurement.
{"material": "amorphous Ca₅₉Zr₂₀Ti₁₆P₅", "nominal_atomic_percent": {"Ca": 59.0, "P": 5.0, "Ti": 16.0, "Zr": 20.0}, "how_its_cells_were_made": "The learned potential PET-MAD-S 1.6 cooled 6 melts of about 100 atoms (starting temperature 1900 to 2400 K) at 21 to 26 K/ps, with its pressure corrected to DFT's, to 45% of their starting temperature, and then to 300 K in a few ps. VASP, in r²SCAN at one k-point, without spin, then relaxed each glass's atoms and volume at 0 K. So fast a quench leaves more disorder than a real glass has, and the composition may really crystallise or unmix.", "caution": "Some of these results are doubtful; see the notes after them.", "cell": "Number 4 of 6. One cell's values scatter about the glass's.", "atoms_in_the_cell": {"Ca": 60, "P": 6, "Ti": 16, "Zr": 20}, "structure": {"method": "A learned potential's quench, relaxed in r²SCAN by VASP.", "cubic_cell_side_angstrom": 14.957, "positions_angstrom": {"Ca": [[8.08, 4.0, 9.78], [13.03, 7.59, 12.61], [8.8, 0.69, 11.61], [14.27, 8.05, 5.27], [9.55, 0.21, 4.17], [10.06, 1.41, 8.03], [4.24, 8.47, 0.29], [10.58, 9.37, 14.63], [7.14, 2.46, 6.15], [13.95, 4.94, 3.61], [8.56, 14.54, 0.21], [7.27, 14.11, 8.17], [5.92, 1.52, 2.42], [9.16, 6.37, 12.55], [11.13, 8.87, 3.33], [1.58, 6.26, 13.95], [12.71, 0.74, 10.46], [7.87, 11.9, 10.88], [14.17, 11.51, 3.96], [1.81, 14.87, 0.13], [11.54, 4.63, 9.26], [5.38, 5.34, 3.73], [13.92, 11.32, 13.85], [2.22, 6.93, 2.81], [9.36, 11.74, 5.72], [10.96, 6.64, 6.48], [12.25, 10.28, 7.15], [5.45, 5.99, 12.77], [14.27, 8.4, 1.22], [14.58, 3.42, 0.33], [2.72, 13.95, 3.97], [4.93, 10.32, 3.49], [10.74, 12.34, 12.85], [11.56, 12.8, 1.87], [6.64, 8.33, 10.18], [7.79, 7.14, 1.16], [5.99, 10.41, 7.23], [9.29, 4.5, 3.97], [12.96, 14.93, 13.98], [14.35, 0.61, 3.41], [6.99, 10.08, 13.6], [5.15, 13.04, 0.79], [11.39, 5.8, 0.85], [11.02, 12.78, 9.41], [14.76, 5.05, 10.95], [6.11, 13.51, 4.74], [7.33, 6.0, 7.2], [11.27, 2.13, 1.67], [10.37, 8.86, 10.02], [7.94, 3.37, 14.74], [3.75, 3.16, 14.46], [8.21, 11.2, 2.12], [7.73, 8.35, 4.66], [12.7, 14.0, 6.36], [0.69, 2.07, 12.05], [11.5, 3.41, 12.82], [2.38, 3.03, 3.25], [12.21, 2.89, 5.85], [1.87, 11.16, 1.32], [2.32, 9.53, 5.38]], "P": [[0.53, 0.49, 9.7], [9.55, 4.08, 7.02], [5.76, 12.92, 12.79], [1.63, 12.24, 13.56], [13.14, 13.05, 11.5], [3.84, 11.92, 5.78]], "Ti": [[3.55, 8.39, 9.19], [3.92, 11.15, 13.42], [2.39, 1.98, 8.65], [1.81, 5.57, 5.76], [1.11, 3.07, 6.39], [3.37, 13.75, 12.53], [3.65, 1.33, 11.65], [5.54, 14.7, 10.95], [5.52, 0.4, 13.59], [1.91, 4.87, 8.57], [1.68, 9.54, 13.44], [1.47, 7.45, 7.8], [3.28, 3.78, 10.88], [0.56, 13.86, 11.81], [2.75, 6.47, 10.97], [3.74, 9.08, 11.78]], "Zr": [[0.23, 10.06, 8.21], [1.82, 11.31, 11.1], [0.93, 8.46, 10.74], [5.13, 2.05, 9.08], [4.14, 4.05, 6.81], [13.48, 10.42, 10.61], [3.8, 1.54, 5.99], [0.89, 0.27, 6.97], [4.76, 11.74, 10.53], [2.98, 11.07, 8.22], [14.5, 2.71, 8.56], [6.01, 2.61, 11.92], [13.68, 7.59, 8.99], [2.76, 14.01, 9.8], [3.98, 14.06, 7.39], [4.1, 7.0, 6.65], [14.39, 5.38, 7.14], [4.82, 5.53, 9.37], [14.69, 12.95, 9.16], [1.23, 12.49, 6.54]]}}, "density": {"method": "The volume that VASP's r²SCAN gave after the learned potential's quench.", "known_error": "Against 31 measured amorphous metals it was 3% high on average, and its root-mean-square error in a change was 9%.", "g_per_cm3": 2.57}, "resistivity": {"method": "Calculated by the Kubo–Greenwood formula, in r²SCAN without spin, by our plane-wave PAW DFT code, at 500 eV on a shifted 3×3×3 mesh. The formula's delta function is broadened to a half-width of 0.1 eV at 1/e of its height. The conductivity is averaged over the axes. The structure is VASP's relaxed one, with no thermal motion, so the temperature enters only by the Fermi function. Spin–orbit coupling, localisation beyond the cell, and a real sample's impurities, voids and surfaces are left out.", "known_error": "It narrowly missed our bar on 93 measured amorphous metals with under 40% of Mn, Fe and Co. It was about 10% low on average, and the root-mean-square error of the logarithm was 26% (32% among films), against 53% for one constant. By a split made afterwards, the 71 that are based on transition metals give 21% against 28%, with 83% of clearly different pairs in the right order, where our bar is 85%. All ten that measure over 300 µΩ cm came out at 0.4 to 0.7 of that. Only one of the 93 held nitrogen, and none was a boride or phosphide of an early transition metal.", "at_300_k_microohm_cm": 165.0, "at_other_broadenings_microohm_cm": {"0.05 eV": 162.0, "0.2 eV": 168.0, "0.4 eV": 186.0}, "notes_on_the_results": {"cautions": ["Among the checked alloys that were calculated at 100 to 200 µΩ cm, one constant did as well as this method (22%), so a small difference from another such alloy may not be real."]}}, "density_of_states": {"method": "Our sums over the same levels, in r²SCAN without spin, by our plane-wave PAW DFT code, each broadened by exp(−x²/s²) with s = 0.15 eV, and counting both spins.", "known_error": "It wasn't checked against measurements. A measured Sommerfeld coefficient is larger than the bare one, by the electrons' coupling to vibrations and spins.", "at_the_fermi_level_per_ev_and_atom": 1.1}, "notes_on_the_results": {"caution": ["Some or all of this alloy's cells have partly unmixed, into domains about as wide as a cell. So the values can depend on the cell's size, and needn't be a uniform glass's."]}, "run_times": ["r²SCAN ground state and Kubo–Greenwood sums in our DFT code (102 atoms): 624 s on 16 vCPUs (AMD EPYC)."]}